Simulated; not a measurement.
{"formula": "Pd8In2Sn", "space_group": "C2/m", "property": "optical response and colour of a metal", "method": {"name": "r²SCAN", "program": "dft", "known_error": "In our tests on 21 metals, its reflectance near 633 nm missed the measured one by 4 percentage points in the median, but by 19 to 28 in copper, TiN and AuAl₂, and in an earlier test by 38 in VN."}, "notes": ["The spectrum is that of independent particles, without local fields or spin–orbit coupling. The free electrons' damping isn't calculated, but taken as 0.1 eV. The transitions between bands are smeared by 0.1 eV, and their lifetimes, which would smooth peaks and dips, are left out.", "A reflectance is a flat surface's at normal incidence, and the colour is that of its mirror reflection in daylight. They and ε are means over polarisations. The film is free-standing and has that mean ε, and the sunlight is AM1.5G. The sphere is far smaller than the wavelength, and a value for a range is a mean over photon energy.", "The lowest plasmon is taken as the first energy at which ε₁ rises through zero with an ε₂ under 2, or under 5 if that zero is sharp."], "structure": {"cell": {"a": 14.284, "b": 4.157, "c": 6.254, "beta": 106}, "sites": [["Pd", "4i", 0.0928, 0, 0.4543], ["Pd", "4i", 0.1747, 0, 0.9155], ["Pd", "4i", 0.3519, 0, 0.8], ["Pd", "4i", 0.4628, 0, 0.2666], ["In", "4i", 0.2838, 0, 0.3429], ["Sn", "2a", 0, 0, 0]], "relaxed_in": "r²SCAN", "starting_structure": "a calculated one from the Alexandria database"}, "values": {"unscreened_plasma_energy_of_free_electrons_eV": 5.83, "least_unscreened_plasma_energy_over_polarisations_eV": 5.41, "polarisation_of_plasmon_and_onset": "in the direction in which the crystal conducts best", "lowest_plasmon_eV": null, "interband_onset_eV": null, "reflectance_percent": {"450 nm": 52, "550 nm": 56, "633 nm": 59, "650 nm": 60}, "permittivity_at_633_nm": {"ε1": -6.4, "ε2": 15}, "interband_ε2": {"0.5 eV": 56, "0.75 eV": 23, "1 eV": 17, "1.25 eV": 18, "1.5 eV": 17, "2 eV": 14, "3 eV": 9.3, "5 eV": 6.2}, "plasmonic_quality_−ε1/ε2_at_633_nm": 0.43, "colour_CIELAB": {"L*": 80, "a*": 1, "b*": 5, "C*": 5}, "sunlight_absorbed_by_an_opaque_piece_percent": 35, "daylight_through_a_10_nm_film_percent": 31, "width_of_hyperbolic_range_eV": 0.0, "absorption_of_a_small_sphere_in_water_um2_per_um3": {"400 to 700 nm": 22, "700 to 1350 nm": 5.9}, "mean_interband_ε2_from_800_to_2500_nm": 22}, "ground_state": {"method": "r²SCAN", "program": "dft", "energy_above_hull_meV_per_atom": 44, "magnetic_order": "none"}, "notes_on_the_results": {"notes": ["The free electrons' plasma energy is 5.83 eV (6.4 along c, 5.6 perpendicular to the bc plane and 5.4 along b). The plasmon is given for light polarised in the direction in which the crystal conducts best. That polarisation's ε₁ first rises through zero at 4.61 eV, but with an ε₂ of 5.7 that is too damped to count as a plasmon. That polarisation has no plasmon up to 24 eV.", "For light polarised in the direction in which the crystal conducts best, the ε₂ of the transitions between bands is already over 1 at 0.3 eV, the lowest energy that is looked at, so no onset is given.", "The absorption of a small sphere of it in water has no strong, clear peak between 0.5 and 5 eV, but rises to 64 μm² per μm³ by 5 eV. The sphere's plasmon needs ε₁ near −3.5 and a small ε₂.", "From 6.07 eV to 8 eV, the highest that is looked at, ε₁ is negative for one polarisation and positive for another, and that is the widest of several such stretches. But to count as hyperbolic it has to be larger in size than ε₂ in both, and no such range is 0.05 eV wide. Within that stretch it comes nearest at 6.32 eV, where ε is −0.31 + 4.1i at 45° from c and 0.33 + 4.4i along b."]}, "run_times": {"this_property": ["r²SCAN single point with independent-particle optics (11 atoms, 384 k-points, 189 bands, k·p interpolation between the k-points): 2.0 min on 16 vCPUs (AMD EPYC)."]}}